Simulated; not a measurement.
{"material": "amorphous SiO₂/largely crystalline HfO₂ with an oxide layer of Ce", "family": "dipole layers between amorphous silica and largely crystalline hafnia", "design": {"dopant": "Ce", "codopant": null, "share": 50}, "added_cations_1e14_per_cm2": {"Ce": 7.26}, "method": "Learned potentials made this structure. NEP89 quenched the two films, and PET-MAD relaxed them, and then, with every mass set to 25 u, melted the middle of the stack at 5000 K, held it at 3200 K for 4.5 ps, cooled it to 1400 K in 9 ps and then to 100 K, and relaxed it. r²SCAN at 500 eV (PAW, Γ point, dipole correction) then relaxed it for up to 12 steps, towards 0.12 eV/Å. Atoms tagged 0 stayed where the potentials put them, and those tagged 2 moved as one body. The undoped stacks' and crystalline oxides' values were calculated beforehand in the DFT code, with the same PAW files. A threshold shift is the vacuum step of a blank, which is the same stack with a layer of HfO₂, less this stack's.", "check_against_measurements": "This method missed its check: for six elements, differences between mean shifts were 0.32 V off, where 0.25 was allowed and predicting no change gives 0.44. That supports a large change's direction, and not its size. The other quantities are unchecked. No measured shift was compared for Ce.", "limits": "There is no silicon channel, gate metal or fixed charge, and the layer was put at the interface by hand. The potentials have no explicit long-range electrostatics. PET-MAD's energies favour large dipoles more than r²SCAN's do, so it probably exaggerates differences between layers. The slab's free faces can set its gap. The melt's height is fixed by an assumed volume for each oxide, which the added thickness mostly repeats.", "note": "This is one small glass. Its step scatters from glass to glass by 0.6 to 1.2 V, depending on the layer, so only the mean of many is a prediction. A state's shares are as the DFT code divides it among the atoms, and another division would give other shares.", "zero_of_the_shifts": "The blank only adds HfO₂ to HfO₂, which should shift nothing, yet its vacuum step lies 0.26 ± 0.05 V from that of the stack with no layer, for an unknown cause. So the zero of these shifts is unsure by about that much, and those from the blank were mostly more negative than the measured ones.", "threshold_shift_of_all_cells_V": {"mean": -0.481, "standard_error": 0.057, "cells": 124, "mean_from_the_stack_with_no_layer": -0.22}, "r2SCAN": {"vacuum_step_hafnia_less_silica_eV": -0.923, "slab_gap_eV": 1.076, "highest_filled_state_shares": {"Si": 0.0, "O": 0.93, "Hf": 0.04, "Ce": 0.03}, "lowest_empty_state_shares": {"Si": 0.0, "O": 0.03, "Hf": 0.0, "Ce": 0.96}, "threshold_shift_V": -0.45, "largest_force_left_eV_per_angstrom": 0.11, "dopants": {"Ce": {"effective_coordination_number": 5.44, "oxygen_bond_angstrom": 2.276, "share_of_its_oxygens_on_Si": 0.48, "share_of_its_oxygens_on_Hf": 0.57}}, "Si_O_Si_bridges": 38, "oxygens_on_one_Si": 20, "O_O_bonds": 0}, "structure_from_the_learned_potentials": {"cell_angstrom": [10.5, 10.5, 30.0], "elements": "Si Si Si O Si O Si O O O O Si Si Si Si O O Si O Si Si O O Si O Si O O Si O O Si O Si O Si Si O Si Si Si O O O O O O O O Si O O O O Si O O O O O O O O O O O O O O O O O O Hf Hf O O O O O O O O O Hf O O O O O O O O Hf O O O Hf O Hf O O Hf O Hf Hf Hf O O O Hf O O Hf Hf O O Hf O O Hf Hf O O O Hf Hf O O Hf Hf O Hf O O O O Hf Hf O O Hf O O Ce O O O O Ce O O O Ce O Ce O Ce O O Ce O Ce O O O Ce O", "tags": "101111000111011101011101101001101000010001110000010101001001000001010111211112112111222122212111221211221122222222112222112121111211212112121221111111111111111111111111", "positions_angstrom": [[4.301, 7.066, 10.832], [4.583, 10.281, 6.406], [5.9, 7.666, 15.376], [6.062, 5.524, 17.344], [0.897, 8.39, 12.184], [8.656, 6.517, 10.447], [7.96, 3.932, 8.792], [3.571, 0.845, 5.648], [2.392, 4.998, 7.91], [4.32, 3.113, 12.268], [5.677, 6.692, 9.977], [7.285, 9.039, 13.309], [2.43, 1.911, 6.165], [3.328, 10.034, 11.266], [5.006, 1.71, 12.715], [2.975, 0.531, 10.048], [4.439, 0.126, 8.009], [0.521, 3.915, 14.975], [9.932, 1.533, 7.664], [8.14, 6.196, 11.978], [7.847, 0.922, 11.593], [4.321, 6.162, 12.152], [4.771, 2.489, 9.186], [4.867, 0.879, 15.74], [7.9, 3.8, 10.377], [3.667, 1.329, 8.81], [3.116, 6.384, 9.978], [2.744, 3.464, 5.737], [8.448, 7.494, 6.963], [1.584, 6.953, 12.48], [4.269, 0.364, 12.269], [3.612, 7.319, 6.693], [1.867, 6.898, 18.618], [7.721, 10.218, 6.224], [0.664, 5.128, 6.044], [2.115, 6.365, 8.741], [6.062, 6.389, 8.431], [9.02, 1.313, 12.614], [2.249, 4.91, 6.285], [8.604, 1.15, 8.518], [9.87, 1.815, 6.06], [1.427, 3.338, 13.758], [10.482, 8.358, 10.798], [7.967, 7.671, 12.744], [9.361, 3.34, 5.723], [0.924, 1.578, 5.596], [7.606, 2.42, 8.333], [9.434, 7.773, 8.24], [8.337, 8.736, 5.922], [9.909, 7.27, 9.726], [4.711, 6.505, 7.571], [6.475, 1.876, 11.865], [7.852, 10.403, 7.837], [4.131, 8.665, 10.883], [9.651, 4.77, 6.466], [9.295, 4.494, 8.039], [0.643, 6.288, 9.376], [6.132, 10.405, 5.879], [3.072, 6.178, 5.637], [9.337, 5.66, 12.931], [4.128, 8.732, 6.107], [7.008, 7.414, 7.656], [8.808, 6.131, 6.132], [6.715, 4.896, 8.421], [2.352, 7.602, 7.702], [8.179, 9.722, 14.499], [8.712, 0.802, 5.481], [1.95, 9.619, 11.987], [2.51, 1.845, 7.792], [8.557, 0.871, 10.125], [6.807, 5.315, 12.067], [0.823, 5.538, 14.845], [8.665, 1.707, 24.446], [5.968, 5.562, 19.431], [8.889, 0.2, 20.255], [7.164, 7.257, 19.214], [2.634, 3.816, 18.298], [8.635, 3.457, 22.491], [0.047, 8.807, 13.514], [7.278, 5.169, 20.953], [0.98, 8.693, 24.519], [9.914, 3.072, 18.64], [9.929, 5.134, 20.802], [4.503, 5.29, 20.859], [4.79, 5.195, 22.976], [8.669, 8.699, 24.455], [8.632, 10.446, 22.499], [4.57, 10.144, 18.701], [5.909, 3.448, 22.679], [3.419, 1.699, 24.458], [8.638, 6.957, 22.49], [1.944, 8.78, 20.433], [0.665, 6.951, 22.69], [3.381, 3.411, 20.209], [9.182, 5.318, 16.424], [8.084, 4.838, 18.714], [3.421, 8.69, 24.446], [7.379, 6.948, 24.072], [2.306, 1.521, 19.621], [10.045, 5.203, 22.977], [10.37, 10.471, 18.844], [5.887, 8.597, 14.015], [7.374, 3.452, 24.072], [3.386, 6.928, 22.498], [7.895, 6.586, 17.323], [3.432, 10.347, 20.384], [10.045, 8.698, 22.988], [3.38, 10.452, 22.501], [3.38, 3.439, 22.492], [3.419, 5.186, 24.452], [10.046, 1.7, 22.984], [0.978, 1.701, 24.514], [0.976, 5.201, 24.51], [7.377, 10.45, 24.08], [8.647, 6.729, 20.424], [9.552, 3.179, 14.847], [0.657, 3.45, 22.693], [2.13, 10.446, 24.089], [6.23, 8.696, 24.503], [0.658, 10.448, 22.706], [8.607, 3.535, 20.34], [3.987, 8.682, 17.334], [6.224, 5.199, 24.501], [2.099, 9.401, 17.733], [8.666, 5.207, 24.442], [0.638, 8.584, 18.936], [7.978, 9.935, 16.667], [4.419, 6.994, 18.807], [9.818, 6.944, 18.751], [2.129, 6.942, 24.082], [3.149, 6.955, 20.36], [4.44, 8.64, 20.944], [4.788, 1.7, 22.981], [7.678, 10.313, 18.646], [6.226, 1.705, 24.505], [9.869, 1.802, 20.925], [1.248, 0.848, 15.599], [4.797, 8.694, 22.979], [8.878, 3.293, 16.874], [5.904, 10.449, 22.695], [9.576, 8.702, 20.72], [2.129, 3.446, 24.08], [5.911, 6.945, 22.681], [4.534, 1.617, 20.81], [5.746, 3.959, 10.783], [7.188, 9.99, 12.011], [5.176, 1.588, 14.306], [4.396, 7.261, 15.837], [5.078, 3.642, 19.038], [2.639, 5.142, 13.193], [6.319, 0.554, 16.393], [0.809, 3.514, 16.548], [4.22, 1.995, 16.761], [4.396, 4.311, 16.781], [7.449, 1.853, 20.19], [9.6, 6.961, 14.577], [3.757, 4.637, 14.887], [1.343, 1.388, 17.646], [9.187, 1.104, 16.427], [2.071, 5.048, 20.432], [0.781, 5.044, 18.642], [9.104, 8.193, 16.591], [10.148, 0.849, 14.312], [6.376, 8.458, 16.769], [7.202, 6.669, 15.255], [7.009, 2.856, 17.257], [6.004, 1.492, 18.587], [4.035, 10.016, 15.828]]}, "structure_after_r2SCAN": {"cell_angstrom": [10.5, 10.5, 30.0], "elements": "Si Si Si O Si O Si O O O O Si Si Si Si O O Si O Si Si O O Si O Si O O Si O O Si O Si O Si Si O Si Si Si O O O O O O O O Si O O O O Si O O O O O O O O O O O O O O O O O O Hf Hf O O O O O O O O O Hf O O O O O O O O Hf O O O Hf O Hf O O Hf O Hf Hf Hf O O O Hf O O Hf Hf O O Hf O O Hf Hf O O O Hf Hf O O Hf Hf O Hf O O O O Hf Hf O O Hf O O Ce O O O O Ce O O O Ce O Ce O Ce O O Ce O Ce O O O Ce O", "tags": "101111000111011101011101101001101000010001110000010101001001000001010111211112112111222122212111221211221122222222112222112121111211212112121221111111111111111111111111", "positions_angstrom": [[4.322, 7.066, 10.824], [4.583, 10.281, 6.406], [6.142, 7.47, 15.271], [6.338, 5.41, 17.234], [0.937, 8.356, 12.163], [8.686, 6.453, 10.406], [7.96, 3.932, 8.792], [3.571, 0.845, 5.648], [2.392, 4.998, 7.91], [4.432, 3.071, 12.317], [5.686, 6.665, 9.978], [7.467, 8.94, 13.247], [2.43, 1.911, 6.165], [3.384, 10.02, 11.256], [5.104, 1.648, 12.724], [3.001, 0.531, 10.06], [4.439, 0.126, 8.009], [0.742, 3.699, 14.927], [9.932, 1.533, 7.664], [8.241, 6.105, 11.95], [7.917, 0.864, 11.583], [4.35, 6.146, 12.134], [4.771, 2.489, 9.186], [5.063, 0.665, 15.692], [7.922, 3.796, 10.378], [3.667, 1.329, 8.81], [3.104, 6.424, 9.989], [2.744, 3.464, 5.737], [8.448, 7.494, 6.963], [1.528, 6.904, 12.564], [4.299, 0.339, 12.293], [3.612, 7.319, 6.693], [2.19, 6.765, 18.534], [7.721, 10.218, 6.224], [0.664, 5.128, 6.044], [2.115, 6.365, 8.741], [6.062, 6.389, 8.431], [9.085, 1.281, 12.59], [2.249, 4.91, 6.285], [8.604, 1.15, 8.518], [9.87, 1.815, 6.06], [1.626, 3.13, 13.693], [10.52, 8.322, 10.779], [8.218, 7.6, 12.693], [9.361, 3.34, 5.723], [0.924, 1.578, 5.596], [7.606, 2.42, 8.333], [9.434, 7.773, 8.24], [8.337, 8.736, 5.922], [9.923, 7.246, 9.707], [4.711, 6.505, 7.571], [6.535, 1.798, 11.833], [7.852, 10.403, 7.837], [4.211, 8.669, 10.862], [9.651, 4.77, 6.466], [9.295, 4.494, 8.039], [0.641, 6.254, 9.351], [6.132, 10.405, 5.879], [3.072, 6.178, 5.637], [9.434, 5.482, 12.85], [4.128, 8.732, 6.107], [7.008, 7.414, 7.656], [8.808, 6.131, 6.132], [6.715, 4.896, 8.421], [2.352, 7.602, 7.702], [8.302, 9.681, 14.431], [8.712, 0.802, 5.481], [2.011, 9.559, 11.95], [2.51, 1.845, 7.792], [8.604, 0.851, 10.111], [6.852, 5.319, 12.087], [1.062, 5.32, 14.79], [9.022, 1.573, 24.324], [6.288, 5.413, 19.32], [9.24, 0.072, 20.13], [7.507, 7.086, 19.085], [3.041, 3.769, 18.126], [8.992, 3.324, 22.37], [0.098, 8.837, 13.478], [7.634, 5.046, 20.811], [1.337, 8.559, 24.398], [10.2, 2.954, 18.539], [10.267, 5.013, 20.646], [4.84, 5.16, 20.739], [5.146, 5.061, 22.854], [9.025, 8.565, 24.334], [8.989, 10.312, 22.378], [4.842, 9.98, 18.576], [6.266, 3.314, 22.558], [3.776, 1.566, 24.336], [8.995, 6.823, 22.368], [2.272, 8.65, 20.332], [1.022, 6.817, 22.568], [3.711, 3.266, 20.075], [9.472, 5.157, 16.309], [8.336, 4.597, 18.536], [3.777, 8.556, 24.324], [7.736, 6.814, 23.95], [2.667, 1.431, 19.475], [10.402, 5.069, 22.855], [10.692, 10.327, 18.705], [6.09, 8.414, 13.922], [7.73, 3.319, 23.95], [3.743, 6.795, 22.376], [8.189, 6.415, 17.2], [3.749, 10.186, 20.286], [10.402, 8.564, 22.867], [3.736, 10.318, 22.379], [3.737, 3.305, 22.37], [3.775, 5.052, 24.33], [10.402, 1.567, 22.862], [1.335, 1.567, 24.392], [1.332, 5.067, 24.388], [7.733, 10.316, 23.958], [8.991, 6.609, 20.312], [9.748, 3.042, 14.796], [1.014, 3.317, 22.572], [2.487, 10.312, 23.967], [6.586, 8.562, 24.382], [1.015, 10.314, 22.584], [8.949, 3.398, 20.236], [4.263, 8.468, 17.251], [6.581, 5.065, 24.379], [2.379, 9.248, 17.626], [9.022, 5.073, 24.321], [0.946, 8.432, 18.849], [8.191, 9.77, 16.585], [4.749, 6.89, 18.72], [10.127, 6.786, 18.594], [2.485, 6.808, 23.961], [3.48, 6.809, 20.259], [4.78, 8.515, 20.823], [5.145, 1.566, 22.86], [7.962, 10.149, 18.561], [6.583, 1.572, 24.383], [10.213, 1.665, 20.798], [1.459, 0.626, 15.496], [5.153, 8.56, 22.857], [9.064, 3.142, 16.818], [6.261, 10.316, 22.573], [9.933, 8.562, 20.584], [2.486, 3.313, 23.959], [6.268, 6.811, 22.559], [4.889, 1.458, 20.67], [5.794, 3.945, 10.8], [7.303, 9.9, 11.96], [5.366, 1.483, 14.302], [4.646, 7.059, 15.736], [5.423, 3.478, 18.943], [2.771, 5.03, 13.207], [6.516, 0.368, 16.353], [1.086, 3.277, 16.468], [4.358, 1.732, 16.73], [4.81, 4.019, 16.641], [7.799, 1.724, 20.032], [9.853, 6.798, 14.457], [3.951, 4.48, 14.828], [1.725, 1.183, 17.475], [9.368, 0.957, 16.325], [2.398, 4.879, 20.308], [1.108, 4.882, 18.507], [9.346, 8.046, 16.422], [10.267, 0.705, 14.24], [6.622, 8.275, 16.657], [7.467, 6.502, 15.128], [7.142, 2.738, 17.021], [6.28, 1.316, 18.533], [4.262, 9.792, 15.705]]}, "run_times": ["melt and quench of 2 cells with the learned potential PET-MAD, 64 runs (168 atoms): 2,114 to 5,692 s each on 4 vCPUs (AMD EPYC, Intel Xeon).", "r²SCAN relaxation, 128 runs (168 atoms): 595 to 18,327 s each on 16 vCPUs (AMD EPYC, Intel Xeon).", "HSE06 single point, 4 runs (168 atoms): 548 to 1,435 s each on 16 vCPUs (AMD EPYC, Intel Xeon)."]}